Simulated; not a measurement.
{"property": "formation energy and charge levels of a defect in a 2D semiconductor or insulator", "host": "monolayer WSe₂ (2H)", "formula": "WSe2", "defect": "Cd on a site of Se", "symbol": "Cd_Se", "series": ["Atoms on a site of Se, in monolayer WSe₂, with what is put in changing", "Monolayers with Cd on the site of an anion, with the host changing"], "method": "Plane-wave PAW DFT in our DFT code, on a free-standing monolayer that repeats only in its plane, with no symmetry and no vibrations. r²SCAN+rVV10 made 97 rough relaxations in a cell of 48 sites at one k-point, from different sites, remade bonds, random moves and net spins, and from the lowest neutral shapes among 120 relaxations in a learned potential. The search had no starts from the learned potential PET-MAD. In 3,051 other cases its starts gave a neutral form over 0.1 eV (4% of a typical gap) below the other first starts' in 1.0%, and such a form of another defect in 2.4%. That test covered only neutral states. r²SCAN+rVV10 relaxed the lowest few at each charge in the main cell of 108 sites at Γ, and HSE06, which has no dispersion here, relaxed the lowest few of those, and each charge's shape at the next. r²SCAN+rVV10 also tried HSE06's lowest. rev-vdW-DF2 relaxed only r²SCAN+rVV10's lowest, or failing that HSE06's. Each of these three functionals has its own lattice, which is held. Forces were brought under 0.025 eV/Å. The charges from −2 to +2 were tried. The screened hybrid is a single point on HSE06's structure. It is r²SCAN with a share of exact exchange that follows the sheet's calculated screening, from 6% at short range to 100% at long range. Spin–orbit coupling is only in the values that name it, which are single points with any moment along the normal. Each listed charge's lowest state in the main cell was tested by our DFT code's search for lower electronic states. A charged cell is corrected to a lone defect by our own form of the dielectric-slab correction (after Komsa and others, Phys. Rev. X 4, 031044), with r²SCAN+rVV10's static polarisabilities and the far atoms' potentials.", "lab_check_and_known_error": "This kind missed its lab check for levels, sites and ionisation energies, and passed it for the type of doping. The levels were measured by tunnelling in Mo and W dichalcogenides on substrates, while these sheets are free, and are themselves uncertain by 0.1 to 0.35 eV. With spin–orbit shifts added, HSE06's one-electron levels missed 21 measured depths by 0.30 eV on average (14% of the gap, against a mark of 10%), mostly by being shallower, and ordered 87% of clearly different pairs rightly. Its charge transition levels missed 12 by 0.29 eV (15%), the screened hybrid's by 0.27 (14%), and both ordered only 55% rightly. HSE06 had the measured type of doping in 24 of 26 cases, and the site, shape or spin in 10 of 14, some of them measured on thicker crystals, and two hosts' ionisation energies missed by 3% on average. Before doubtful measurements were set aside those were 25 of 29, 10 of 15 and, for three hosts, 6%. No formation energy was checked against a measurement. In r²SCAN+rVV10, and mostly in Mo and W dichalcogenides, a cell about twice as large moved formation energies and levels by 0.02 eV on average (under 1% of the mean energy or gap), though a shallow carrier's can move by 0.2. In that functional VASP repeated 49 formation energies to 0.02 eV on average (0.7% of their mean size), and 99 levels to under 0.01 eV (0.3% of the gap). In 59 cases from across this kind, a search with three times the starts found an HSE06 state that was over 0.1 eV lower (4% of a typical gap) at 10 of 195 charges, by up to 0.85 eV, though at none in a Mo or W dichalcogenide.", "definitions": "A defect counts as named while its guests stay near their sites and no other atom leaves its own by most of a bond. Other defects of the same atoms, such as swaps, weren't searched in full. Charge transition levels are thermodynamic, between the lowest shapes and spins found at each charge, and include the weakly screened energy of charging a sheet in vacuum. Of the band gaps, only the screened hybrid's and G₀W₀'s have that energy too, so a level just beyond another method's edge (a negative depth) can be inside a free sheet's gap. The screened hybrid's depths can be a few tenths of an eV too large, as its gap is mostly wider than G₀W₀'s and lacks spin–orbit coupling. A substrate or a dielectric would narrow the gap, and make donors and acceptors shallower. A carrier spreads over the cell if its mean weight on the outer half of the atoms is over 60% of that on all. A charge that is only such a carrier isn't counted, and a method that doesn't hold a charge has no value for its levels. A defect that is positive at mid-gap acts as a donor, and one that is negative as an acceptor, while a neutral one may still be a deep trap. There two charges are given where a level lies within 0.1 eV, and a neutral defect's spread carrier counts as given up. The screening length is 2π times the in-plane polarisability. One-electron levels are Kohn–Sham eigenvalues above that method's valence band, aligned by the far atoms with no charge correction. They're among the ten bands on either side of the last filled one, less those that spread over the cell. Without spin or spin–orbit coupling each holds two electrons. HSE06's solid reservoirs have r²SCAN+rVV10's cells, which are scaled to its own minimum unless they hold layers, chains or molecules. In a limit that is rich in one of the host's elements, the monolayer sets the other's, and no further compound is considered. A method in which the monolayer is unstable against its elements has no such limits. Heights count from the bent sheet, and nearest atoms are in Å from the defect's middle, with z along the normal. Moments are Hirshfeld's. A small v is a vacancy.", "notes": ["In HSE06 the level to the charge +2 lies well inside the valence band, and isn't listed.", "In r²SCAN+rVV10 the level to the charge -2 lies well inside the conduction band, and isn't listed."], "host_values": {"lattice_constants_Å": {"HSE06": [3.287], "r²SCAN+rVV10": [3.299], "rev-vdW-DF2": [3.304]}, "bonds_in_HSE06_Å": {"W–Se": [2.52]}, "band_gap_eV": {"HSE06": 2.08, "screened hybrid": 2.58, "r²SCAN+rVV10": 1.7, "rev-vdW-DF2": 1.6, "r²SCAN+rVV10 with spin–orbit coupling": 1.41, "G₀W₀ from r²SCAN, on HSE06's structure": 2.35}, "valence_band_from_the_vacuum_eV": {"HSE06": -5.47, "screened hybrid": -5.77, "r²SCAN+rVV10": -5.34, "rev-vdW-DF2": -5.31, "r²SCAN+rVV10 with spin–orbit coupling": -5.09}, "static_screening_length_in_r²SCAN+rVV10_Å": 44.1, "formation_energy_eV_per_formula_unit": {"HSE06": -1.94, "r²SCAN+rVV10": -1.62, "rev-vdW-DF2": -1.48}}, "formation_energy_when_neutral_eV": {"from hcp Cd and solid Se (P3_121)": {"HSE06": 3.87, "r²SCAN+rVV10": 3.82, "rev-vdW-DF2": 3.62}, "on the two limits": "They are lower bounds, since a guest's own compounds with the host's elements may form first, which can raise them by several eV.", "W-rich, with Cd from hcp Cd": {"HSE06": 2.89, "r²SCAN+rVV10": 3.01, "rev-vdW-DF2": 2.88}, "Se-rich, with Cd from hcp Cd": {"HSE06": 3.87, "r²SCAN+rVV10": 3.82, "rev-vdW-DF2": 3.62}}, "charge_with_the_Fermi_level_at_mid_gap": {"HSE06": "0", "screened hybrid": "0", "r²SCAN+rVV10": "0", "rev-vdW-DF2": "0"}, "charges_stable_within_the_gap": {"HSE06": [1, 0, -1], "screened hybrid": [1, 0, -1]}, "charge_transition_levels": [{"transition": "(+1/0)", "from_the_vacuum_eV": {"HSE06": -4.95, "screened hybrid": -4.98, "r²SCAN+rVV10": -4.99, "rev-vdW-DF2": -4.96, "r²SCAN+rVV10 with spin–orbit coupling": -4.96}, "above_the_valence_band_eV": {"HSE06": 0.53, "screened hybrid": 0.78, "r²SCAN+rVV10": 0.35, "rev-vdW-DF2": 0.36, "r²SCAN+rVV10 with spin–orbit coupling": 0.13}, "below_the_conduction_band_eV": {"HSE06": 1.55, "screened hybrid": 1.79, "r²SCAN+rVV10": 1.35, "rev-vdW-DF2": 1.24, "r²SCAN+rVV10 with spin–orbit coupling": 1.28}}, {"transition": "(0/-1)", "from_the_vacuum_eV": {"HSE06": -3.99, "screened hybrid": -4.01, "r²SCAN+rVV10": -4.02, "rev-vdW-DF2": -3.98, "r²SCAN+rVV10 with spin–orbit coupling": -3.99}, "above_the_valence_band_eV": {"HSE06": 1.48, "screened hybrid": 1.76, "r²SCAN+rVV10": 1.33, "rev-vdW-DF2": 1.34, "r²SCAN+rVV10 with spin–orbit coupling": 1.1}, "below_the_conduction_band_eV": {"HSE06": 0.59, "screened hybrid": 0.82, "r²SCAN+rVV10": 0.38, "rev-vdW-DF2": 0.26, "r²SCAN+rVV10 with spin–orbit coupling": 0.32}}], "agreement_of_the_methods": "HSE06, r²SCAN+rVV10 and rev-vdW-DF2 agree on the sign of the formation energy from the elements, and span 0.25 eV, or 6% of the largest. HSE06, screened hybrid, r²SCAN+rVV10 and rev-vdW-DF2 agree on its charge at mid-gap. From the vacuum, the 4 functionals' (+1/0) levels span 0.04 eV, or 2% of HSE06's gap. From the vacuum, the 4 functionals' (0/-1) levels span 0.04 eV, or 2% of HSE06's gap.", "states": [{"charge": 1, "method": "HSE06", "net_spin_μB": 1, "structure": "One Cd lies 0.94 Å outwards from a site of Se, with 3 W at 3.19 Å.", "largest_moments_μB": ["Cd 0.62", "W 0.07", "W 0.07", "W 0.07"], "Bader_charges_e": ["Cd +0.33"], "one_electron_levels_in_the_gap_eV": {"HSE06": ["0.29: up, filled, 56% on Cd, 28% on W, 16% on Se", "1.23 (×2): up, empty, 66% on W, 29% on Se, 5% on Cd", "1.34 (×2): down, empty, 66% on W, 29% on Se, 5% on Cd", "1.57: down, empty, 47% on Cd, 33% on W, 20% on Se"], "r²SCAN+rVV10 with spin–orbit coupling": ["0.04: filled", "0.55: empty", "0.66 (×2): empty", "0.78: empty", "1.04: empty"]}, "charge_correction_eV": 0.75, "nearest_atoms": ["Cd 0.00 0.00 2.54", "W 0.00 -1.81 -0.09", "W 1.57 0.90 -0.09", "W -1.56 0.90 -0.09", "Se -3.21 0.00 1.61", "Se -1.60 -2.78 1.61", "Se 1.61 -2.78 1.62", "Se 1.60 2.78 1.62", "Se -1.60 2.78 1.61", "Se 3.21 0.00 1.62", "Se 0.00 0.00 -1.82"], "next_states_found": [{"higher_by_eV": {"HSE06": 0.04}, "net_spin_μB": 1, "structure": "One Cd lies 0.47 Å outwards and 0.10 Å sideways from a site of Se, with 3 W at 2.87 Å."}]}, {"charge": 0, "method": "HSE06", "net_spin_μB": 2, "structure": "One Cd lies 0.79 Å outwards and 0.05 Å sideways from a site of Se, with 3 W at 3.05 and 3.12 (×2) Å.", "largest_moments_μB": ["Cd 0.64", "W 0.52", "W 0.48", "W -0.06"], "Bader_charges_e": ["Cd +0.27"], "one_electron_levels_in_the_gap_eV": {"HSE06": ["0.54: up, filled, 64% on W, 29% on Se, 7% on Cd", "0.58: up, filled, 54% on Cd, 28% on W, 18% on Se", "1.51: up, empty, 65% on W, 27% on Se, 8% on Cd", "1.68: down, empty, 62% on W, 27% on Se, 11% on Cd", "1.72: down, empty, 64% on W, 30% on Se, 6% on Cd", "1.95: down, empty, 46% on W, 32% on Cd, 22% on Se"], "r²SCAN+rVV10 with spin–orbit coupling": ["0.30: filled", "0.36: filled", "0.89: empty", "0.99: empty", "1.11: empty", "1.36: empty"]}, "nearest_atoms": ["Cd 0.00 0.00 2.40", "W 1.59 0.90 -0.05", "W 0.11 -1.84 -0.11", "W -1.55 1.00 -0.12", "Se -1.53 -2.76 1.60", "Se -3.16 0.04 1.60", "Se 1.64 2.81 1.63", "Se 3.26 0.00 1.63", "Se -1.58 2.84 1.62", "Se 1.68 -2.79 1.63", "Se 0.03 0.01 -1.78"], "next_states_found": [{"higher_by_eV": {"HSE06": 0.09}, "net_spin_μB": 0, "structure": "One Cd lies 0.74 Å outwards and 0.05 Å sideways from a site of Se, with 3 W at 3.04 and 3.06 (×2) Å. Its moments are opposed (a broken-symmetry state), so this isn't a true gap between multiplets."}, {"higher_by_eV": {"HSE06": 0.09}, "net_spin_μB": 0, "structure": "One Cd lies 0.41 Å outwards and 0.12 Å sideways from a site of Se, with 3 W at 2.79 and 2.85 (×2) Å."}]}, {"charge": -1, "method": "HSE06", "net_spin_μB": 3, "structure": "One Cd lies 0.68 Å outwards from a site of Se, with 3 W at 3.04 Å.", "largest_moments_μB": ["Cd 0.70", "W 0.62", "W 0.62", "W 0.62", "W -0.06", "W -0.06", "W -0.06"], "Bader_charges_e": ["Cd +0.18"], "one_electron_levels_in_the_gap_eV": {"HSE06": ["0.77 (×2): up, filled, 66% on W, 28% on Se, 6% on Cd", "0.91: up, filled, 58% on Cd, 25% on W, 17% on Se", "2.06 (×2): down, empty, 66% on W, 28% on Se, 5% on Cd"], "r²SCAN+rVV10 with spin–orbit coupling": ["0.57: filled", "0.61: filled", "0.67: filled", "1.33: empty"]}, "charge_correction_eV": 0.77, "nearest_atoms": ["Cd 0.00 0.00 2.30", "W 0.00 -1.89 -0.08", "W 1.63 0.94 -0.09", "W -1.63 0.94 -0.09", "Se 3.23 0.00 1.63", "Se -1.62 2.80 1.63", "Se 1.62 -2.80 1.63", "Se 1.62 2.80 1.63", "Se -3.23 0.00 1.63", "Se -1.62 -2.80 1.63", "Se 0.00 0.00 -1.73"], "next_states_found": [{"higher_by_eV": {"HSE06": 0.19}, "net_spin_μB": 1, "structure": "One Cd lies 0.65 Å outwards from a site of Se, with 3 W at 3.00 (×2) and 3.06 Å. Its moments are opposed (a broken-symmetry state), so this isn't a true gap between multiplets."}, {"higher_by_eV": {"HSE06": 0.22}, "net_spin_μB": 1, "structure": "One Cd lies 0.71 Å outwards and 0.14 Å sideways from a site of Se, with 3 W at 3.02 and 3.04 (×2) Å. Of the host's atoms, these have drawn together: W–W from 3.29 to 2.93 Å."}]}], "lowest_neutral_shapes_of_the_search": [{"method": "r²SCAN+rVV10, roughly, in the small cell", "above_the_lowest_eV": 0.0, "net_spin_μB": 2, "structure": "One Cd lies 0.74 Å outwards from a site of Se, with 3 W at 3.01, 3.07 and 3.09 Å."}, {"method": "r²SCAN+rVV10, roughly, in the small cell", "above_the_lowest_eV": 0.1, "net_spin_μB": 0, "structure": "One Cd lies 0.38 Å outwards and 0.11 Å sideways from a site of Se, with 3 W at 2.79 and 2.84 (×2) Å."}], "run_times": ["r²SCAN+rVV10 single point in our DFT code (48 atoms): 18 s on 4 vCPUs (AMD EPYC).", "r²SCAN+rVV10 rough relaxations of the search, up to eight in turn, in our DFT code, 22 runs (48 atoms): 73 to 2,809 s each on 4 vCPUs (AMD EPYC 9755).", "relaxations with a learned potential, and not DFT (48 atoms): 2 s on one shared H100.", "r²SCAN+rVV10 single point in our DFT code, 6 runs (108 atoms): 36 to 228 s each on 16 vCPUs (AMD EPYC, AMD EPYC 9755).", "r²SCAN+rVV10 relaxation in our DFT code, 12 runs (108 atoms): 108 to 387 s each on 16 vCPUs (AMD EPYC 9755, Intel Xeon 6975P-C, Intel Xeon Platinum 8488C).", "HSE06 single point in our DFT code (108 atoms): 14 s on one H200.", "HSE06 relaxation in our DFT code, 14 runs (108 atoms): 13 to 35 s each on one H100.", "HSE06 search for a lower electronic state in our DFT code, 6 runs (108 atoms): 38 to 129 s each on one H100.", "r²SCAN+rVV10 search for a lower electronic state in our DFT code, 6 runs (108 atoms): 510 to 1,289 s each on 16 vCPUs (AMD EPYC 9755).", "screened hybrid single point in our DFT code (108 atoms): 24 s on one H100.", "screened hybrid single point with a search for a lower electronic state in our DFT code, 4 runs (108 atoms): 45 to 120 s each on one H100.", "rev-vdW-DF2 single point in our DFT code (108 atoms): 27 s on 16 vCPUs (AMD EPYC).", "rev-vdW-DF2 relaxation with a search for a lower electronic state in our DFT code, 4 runs (108 atoms): 106 to 430 s each on 16 vCPUs (AMD EPYC 9755).", "r²SCAN+rVV10 spin–orbit single point in our DFT code (108 atoms): 14 s on one H100.", "r²SCAN+rVV10 spin–orbit single point with a search for a lower electronic state in our DFT code, 4 runs (108 atoms): 20 to 82 s each on one H100."]}